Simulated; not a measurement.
{"formula": "Co7B3", "space_group": "P6_3mc", "property": "magnetic moments under pressure", "method": {"name": "r²SCAN, from cells of slightly less and more volume with the shape and atoms relaxed, at 0 K", "program": "dft", "known_error": "In our tests of r²SCAN on three strongly magnetic metals, the net moment's fall with pressure was within 12% of the measured one in two of them, but three times too small in YFe₂, and in 29 crystals whose d ln m/d ln V was 1 or more, another meta-GGA found no magnetic order in half, and typically differed by a factor of two in the rest."}, "notes": ["The remaining notes are on the crystal's structure and ground state.", "r²SCAN puts the magnetic metals Cr, Fe and Co too low in energy beside many of their compounds, so one that has been made can seem unstable, most of all where that element is among its competing phases.", "r²SCAN can give a metal moments that are too large, or that the real one lacks, and can choose the wrong order."], "values": {"log_moment_slope_with_log_volume": 0.88, "hydrostatic_bulk_modulus_GPa": 249}, "structure": {"cell": {"a": 6.962, "c": 4.285}, "sites": [["Co", "2b", "1/3", "2/3", 0], ["Co", "6c", 0.1234, 0.8766, 0.2074], ["Co", "6c", 0.4596, 0.5404, 0.4911], ["B", "6c", 0.1882, 0.8118, 0.7694]], "relaxed_in": "r²SCAN", "starting_structure": "a guess, made by putting other elements into another crystal's structure, and relaxing or resizing it with learned potentials"}, "ground_state": {"method": "r²SCAN", "program": "dft", "energy_above_hull_meV_per_atom": 38, "magnetic_order": "ferromagnetic"}, "notes_on_the_results": {"notes": ["With 2% less and more volume (steps of 0.02 in ln V), and the shape and atoms relaxed, in the same magnetic order, the pressure changes by +5.19 and −4.75 GPa, which is a bulk modulus of 249 GPa. Each 1% of volume changes a by 0.33% and c by 0.34%.", "The integral of the spin density's size, which is 1.12 μB per atom, changes by −1.82% when squeezed and by +1.70% when stretched, so d ln m/d ln V is 0.88. The net moment changes by −0.148 and +0.133 μB per formula unit."]}, "run_times": {"this_property": ["r²SCAN relaxation in a fixed cell, 7 runs (20 atoms, 588 k-points, spin-polarised): from 45 s (2 steps) to 66 s (4 steps) on 16 vCPUs (AMD EPYC), summing to 6.4 min."]}}